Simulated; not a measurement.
{"formula": "SrAgScSe3", "space_group": "P2_1/m", "property": "lattice thermal conductivity", "of": {"temperature_K": 600}, "method": {"name": "the phonons' Boltzmann equation with three-phonon, four-phonon and isotope scattering, and wave-like tunnelling between branches, on forces from r²SCAN", "program": "The DFT code, phono3py 4.13 and FourPhonon 1.3, with our own scripts for the force constants", "known_error": "In our tests near 300 K, some in PBEsol, crystals that were too anharmonic for this method or had imaginary modes came out at 0.3 to 4 times the measured value."}, "notes": ["The crystal is taken as perfectly ordered, and any mixing of its elements on one kind of site, as in a solid solution, would usually lower the conductivity, and greatly if their masses differ widely.", "An element's sites are numbered in the order in which the structure lists them.", "Wavevectors q are in the reciprocal axes of the conventional cell.", "The remaining notes are on the crystal's structure and ground state.", "r²SCAN puts Cu's and Ag's filled d levels too high, so such a compound's gap is typically 0.6 to 1.1 eV too narrow, and can close."], "caution": "Some of these results are doubtful; see the notes after them.", "values": {"conductivity_W_per_m_K": null}, "structure": {"cell": {"a": 8.125, "b": 4.069, "c": 9.232, "beta": 105.75}, "sites": [["Ag", "2e", 0.0919, 0.25, 0.089], ["Sr", "2e", 0.212, 0.25, 0.7521], ["Sc", "2e", 0.6774, 0.25, 0.6604], ["Se", "2e", 0.1021, 0.25, 0.3728], ["Se", "2e", 0.5551, 0.25, 0.3545], ["Se", "2e", 0.7231, 0.25, 0.9675]], "relaxed_in": "r²SCAN", "starting_structure": "a calculated one from the Alexandria database"}, "ground_state": {"method": "r²SCAN", "program": "dft", "energy_above_hull_meV_per_atom": 18, "magnetic_order": "none"}, "notes_on_the_results": {"notes": ["The conductivity isn't settled, since at 600 K the calculated widths of its phonons are on average 11.0% of their frequencies, and we trust this perturbation theory only up to 8%. Without four-phonon scattering, whose calculated rates are unsure once they are so high, the mean width would be 7.2%. The fitted force constants give no imaginary phonon.", "The solution itself came to 0.69 W/(m K), as a mean over directions. That and the figures below may be far off, and count as no values. In our tests, crystals that were too anharmonic mostly came out at 0.4 to 0.9 times their measured conductivities, but CuI at 4 times. The force constants were fitted to the forces in 118 randomly displaced supercells, with Born charges found by perturbation theory with r²SCAN.", "By direction, the solution came to 0.59 W/(m K) along a, 0.91 along b and 0.56 along c, and its principal values are 0.55, 0.61 and 0.91. The lowest lies 23° from c.", "The heat capacity is 1.68 MJ/(m³ K). In displacements as large as classical thermal motion's, the cubic forces are 29% of the harmonic ones. The strongest bonds set that figure, which says little of a loosely held atom. Over all the modes, most of which carry little heat, the phonons' widths are on average 11.0% of their frequencies, and would be 7.2% without four-phonon scattering. Four-phonon collisions make 20% of the scattering of those that carry the heat.", "Half of the heat is carried by phonons below 30 cm⁻¹, and nine tenths below 149, in a spectrum that reaches 271. Half is carried by free paths of over 11 nm, in modes that hold 0.44% of the heat capacity. Half is carried by phonons that are faster than 2.0 km/s, and half by those that live longer than 5.0 ps. These medians follow whichever modes still carry the heat, so more scattering can raise them.", "By frequency, in steps of 25 cm⁻¹ from zero, the shares of the heat are 40, 29, 6, 7, 6, 3, 2, 2 and 3%, with 3% above 225. By branch, counted from the lowest at each wavevector, the first 6 carry 26, 21, 20, 2, 1 and 1%, and the other 30 together 27%.", "These are the 8 modes with the largest shares of the heat on this mesh of 735 wavevectors, each with its number of equivalent wavevectors, its frequency, speed and lifetime, and their joint share: branch 1 at q = (1/7, 0, 0), ×2, 14 cm⁻¹, 2.2 km/s, 44 ps, 3.6%; branch 3 at q = (0, 1/15, 0), ×2, 24 cm⁻¹, 4.1 km/s, 13 ps, 3.4%; branch 1 at q = (0, 0, 1/7), ×2, 11 cm⁻¹, 2.3 km/s, 44 ps, 3.3%; branch 3 at q = (0, 1/15, 1/7), ×4, 31 cm⁻¹, 3.8 km/s, 7.2 ps, 2.7%; branch 3 at q = (1/7, 0, −1/7), ×2, 26 cm⁻¹, 3.4 km/s, 14 ps, 2.6%; branch 1 at q = (0, 1/15, 0), ×2, 12 cm⁻¹, 2.2 km/s, 33 ps, 2.6%; branch 2 at q = (0, 0, 1/7), ×2, 12 cm⁻¹, 2.3 km/s, 32 ps, 2.4%; branch 2 at q = (1/7, 1/15, −1/7), ×4, 21 cm⁻¹, 2.2 km/s, 18 ps, 2.3%. The modes nearest Γ also stand for the longer waves that the mesh misses, so their shares, and those of the lowest frequencies, depend on the mesh. The four-phonon rates are sampled at random, so the lifetime and share of a mode that is scattered mostly that way can be far off.", "It would be 19% higher without four-phonon scattering, the same with one isotope of each element, and the same by relaxation times. Tunnelling between modes gives 35% of it, or 0.24 W/(m K), which is left out of the shares of the heat above. Our own correction for the longest sound waves, which phono3py's mesh samples poorly, gives 11% of the conductivity. In grains of 100 nm, whose walls scatter every phonon, it is 0.61 W/(m K), or 88% as much. That includes 0.24 W/(m K) of tunnelling, which was calculated again with the walls' scattering added to the modes' widths. Of the heat in those grains, tunnelling aside, half is carried below 33 cm⁻¹ and nine tenths below 174, and the lowest three branches carry 61%. With tunnelling, the conductivity within such a grain is 0.50 W/(m K) along a, 0.83 along b and 0.47 along c. Tunnelling isn't calculated again for the mean values without four-phonon scattering and with one isotope of each element, but is held at 0.24 W/(m K).", "By the fitted force constants, the lowest optical mode at Γ is 44 cm⁻¹, moving the atoms mostly along a, with 43% of its kinetic energy on Ag, 33% on Se (14% on Se3 and 11% on Se1) and 21% on Sr; and the lowest mode of the waves that double the cell, at q = (1/2, 0, 1/2), is 21 cm⁻¹, with 49% of its kinetic energy on Se (26% on Se3 and 15% on Se2) and 36% on Ag. Under 40 cm⁻¹ the fit can be off by tens of cm⁻¹, and can hide a weak instability. A mode can be low because its atoms are heavy, so these shares needn't show which atom is held most loosely.", "At 600 K its phonons are strongly damped. Heat then also shifts their frequencies, which is left out, and can change the value by a third or more.", "A separate calculation of its harmonic spectrum, by frozen waves, found no imaginary mode at its own wavevectors."]}, "run_times": {"this_property": ["Drawing of randomly displaced supercells: 1 s on 4 vCPUs (AMD EPYC).", "r²SCAN single point, 90 runs: from 11 s (60 atoms, 4 k-points) to 52 s (60 atoms, 18 k-points) on 16 vCPUs, summing to 31 min.", "r²SCAN single point, 32 runs: from 23 s to 38 s (both of those: 36 atoms, 2×2×2 k-mesh) on 4 vCPUs (AMD EPYC), summing to 17 min.", "r²SCAN DFPT permittivity and Born charges with their ground state (12 atoms, 80 k-points, further k-points of its own for the field's response): 90 s on 16 vCPUs (AMD EPYC).", "phono3py and FourPhonon, phonon Boltzmann transport with three-phonon scattering and randomly sampled four-phonon processes, after a fit of force constants to given forces (12 atoms, 735 three-phonon q-points): 4.7 min on 16 vCPUs (AMD EPYC).", "Together these used 11 vCPU-hours."]}}